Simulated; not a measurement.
{"material": "amorphous Al₀.₇Ta₀.₃O₁.₈ on monolayer MoTe₂", "family": "amorphous insulators on monolayer channels", "design": {"channel": "MoTe2", "host": "Al", "guest": "Ta", "share": 0.3, "nitrogen": 0}, "what": "one periodic stack of amorphous Al₀.₇Ta₀.₃O₁.₈ and monolayer MoTe₂, with two interfaces", "formula": "Al38Mo12Ta16H8O101Te24", "method": "A stack is periodic, with one perfect trigonal prismatic sheet of 12 formula units between the two faces of a film of the insulator. The film was melted and quenched alone by the learned potential PET-MAD, with every mass set to 25 u, and four hydrogens on each face, which extra anions balance (two H₂O in an oxide). Restraints kept it within 21 Å, the anions apart, and each hydrogen on an anion near its face. That potential, with D3's dispersion, laid the sheet on the film and set the stack's height. Then r²SCAN+rVV10 relaxed its atoms for up to about eight steps at Γ, and r²SCAN at one other k-point lined up the sheet and the film's middle by the potentials at their atoms. The insulator's edges are medians over 6 cells of the glass alone, which PET-MAD quenched and r²SCAN relaxed. They are from PBE0 with 1/ε∞ of exact exchange, in one snapshot of PET-MAD's zero-point and 300 K vibrations. The sheet is cut from the 2H crystal, as r²SCAN+rVV10 relaxes that. Its edges are the free sheet's in HSE06, each moved as spin–orbit coupling moves r²SCAN's. The code is our DFT code, but for the crystal, the spin–orbit shifts and the glass's ε∞, which are VASP's.", "check_against_measurements": {"summary": "This method failed its check, against 20 barriers for holes by photoemission on MoS₂ and WS₂ of one or more layers. A change of insulator was 1.31 eV off (root mean square), where 0.5 was allowed and predicting no change gives 1.28. The values were 1.0 eV off, and the worst, one each of TiO₂ and ZnO, 2.5 eV. Three changes of channel on silica were 0.95 eV off, against 0.57. Six conduction edges by internal photoemission were from 0.4 eV too low to 1.4 eV too high. These figures are from before hydrogen was tethered to the anions in the melt. The channel's gap, which the barrier for electrons subtracts, is unchecked, as are the density, the permittivity and the bonds.", "properties": {}}, "caveats": ["The barriers rest on the dipoles of the film's faces, which the potential and the assumed amount of hydrogen set, and the standard errors leave that out. The potential feels no long-range field, and nothing keeps a film unpolarised. So a stack's barriers are for the film's middle, between faces whose own can differ by 2 eV. An insulator that is grown on a sheet may meet it quite differently, and its screening of the sheet's gap isn't included.", "A stack has a gap if r²SCAN gives it over 0.3 eV at its one k-point. The others are averaged in, and the mean is unsound if they are the majority.", "By our own rule, a cell is partly crystallised if its cations' strongest Bragg peak is over half a perfect crystal's. Glassy ones have 0.15 to 0.4 of it, and some lie between.", "The hybrid's gaps of these glasses can miss those of real films by about 2 eV either way. Silica's is 9.9 eV against a measured 8.9 (Afanas'ev and Stesmans, 2000).", "The quick quench leaves defects in some films, such as molecules of water, or silicon with under four anions."], "this_stack": {"electron_barrier_ev": 0.901, "hole_barrier_ev": 4.369, "r2scan_gap_at_one_k_point_ev": 1.523}, "mean_of_all_stacks": {"electron_barrier_ev": 1.264, "hole_barrier_ev": 4.007, "percent_with_a_gap": 100.0}, "partly_crystallised": false, "strongest_bragg_peak_of_the_cations": 0.211, "closest_pair_across_without_hydrogen": {"atoms": "Te–O", "angstrom": 2.85}, "hydrogens_on_no_anion": 0, "oxygens_with_two_or_more_hydrogens": 0, "quench_ps": 13.8, "structure_from_learned_potential": {"lattice_angstrom": [[12.271, 0.0, 0.0], [-6.135, 10.627, 0.0], [0.0, 0.0, 26.271]], "sites_fractional": [["Mo", 0.1838, 0.6689, 0.0743], ["Te", 0.8508, 0.3355, 0.0061], ["Te", 0.8507, 0.3354, 0.1424], ["Mo", 0.3502, 0.0043, 0.0741], ["Te", 0.0174, 0.6696, 0.0058], ["Te", 0.018, 0.6692, 0.143], ["Mo", 0.1841, 0.1694, 0.0748], ["Te", 0.8535, 0.8386, 0.0072], ["Te", 0.8506, 0.8357, 0.143], ["Mo", 0.351, 0.5025, 0.0739], ["Te", 0.0176, 0.1694, 0.0065], ["Te", 0.0172, 0.1699, 0.1431], ["Mo", 0.518, 0.8356, 0.0743], ["Te", 0.1847, 0.5026, 0.0054], ["Te", 0.1849, 0.5032, 0.1423], ["Mo", 0.5168, 0.3362, 0.0744], ["Te", 0.1831, 0.0029, 0.006], ["Te", 0.1846, 0.0032, 0.1437], ["Mo", 0.6853, 0.67, 0.0736], ["Te", 0.3499, 0.3356, 0.0057], ["Te", 0.3507, 0.3364, 0.1429], ["Mo", 0.8503, 0.0032, 0.0751], ["Te", 0.5167, 0.6682, 0.0053], ["Te", 0.5198, 0.6693, 0.1415], ["Mo", 0.6836, 0.1681, 0.0744], ["Te", 0.351, 0.8368, 0.0068], ["Te", 0.351, 0.8374, 0.1419], ["Mo", 0.851, 0.5029, 0.0744], ["Te", 0.5178, 0.17, 0.0059], ["Te", 0.517, 0.1692, 0.1425], ["Mo", 0.0187, 0.8366, 0.0751], ["Te", 0.6834, 0.5022, 0.0057], ["Te", 0.6843, 0.5036, 0.1422], ["Mo", 0.0184, 0.3368, 0.0742], ["Te", 0.6842, 0.0017, 0.0059], ["Te", 0.6821, 0.0008, 0.1433], ["O", 0.4347, 0.0729, 0.6324], ["O", 0.7725, 0.9969, 0.8543], ["Ta", 0.0457, 0.041, 0.3211], ["O", 0.9047, 0.0058, 0.4741], ["O", 0.1606, 0.9616, 0.4414], ["O", 0.3, 0.4125, 0.4001], ["Al", 0.8098, 0.0043, 0.6018], ["Ta", 0.5198, 0.4424, 0.6497], ["O", 0.9633, 0.9079, 0.3864], ["O", 0.2964, 0.6742, 0.8937], ["Al", 0.7549, 0.9567, 0.4491], ["Ta", 0.7078, 0.8246, 0.8558], ["Al", 0.2113, 0.6677, 0.8387], ["O", 0.523, 0.2044, 0.7212], ["O", 0.6456, 0.1042, 0.7849], ["Ta", 0.0811, 0.2937, 0.622], ["Al", 0.7863, 0.4135, 0.5052], ["O", 0.4714, 0.8897, 0.4809], ["O", 0.1513, 0.7359, 0.4481], ["O", 0.0293, 0.8866, 0.2989], ["O", 0.7908, 0.755, 0.8917], ["O", 0.5957, 0.6624, 0.6985], ["O", 0.7859, 0.1218, 0.2619], ["O", 0.6001, 0.3519, 0.6323], ["Al", 0.4019, 0.6126, 0.8562], ["O", 0.747, 0.279, 0.7014], ["Ta", 0.5986, 0.1955, 0.6523], ["O", 0.0205, 0.0661, 0.7472], ["O", 0.2148, 0.6957, 0.7249], ["O", 0.975, 0.2186, 0.5563], ["O", 0.1489, 0.0347, 0.6669], ["Al", 0.4593, 0.2868, 0.7545], ["O", 0.9372, 0.1174, 0.3494], ["Al", 0.6531, 0.6883, 0.4983], ["Al", 0.8428, 0.648, 0.4982], ["Al", 0.6639, 0.2519, 0.7646], ["O", 0.3445, 0.9775, 0.3783], ["O", 0.0635, 0.2838, 0.4568], ["O", 0.4657, 0.5143, 0.6013], ["O", 0.5973, 0.0189, 0.6718], ["O", 0.3248, 0.6484, 0.8026], ["Ta", 0.7851, 0.0179, 0.3172], ["O", 0.4432, 0.8991, 0.3008], ["Al", 0.7268, 0.4539, 0.8196], ["Al", 0.5864, 0.9776, 0.7377], ["Al", 0.0187, 0.1134, 0.5317], ["O", 0.6395, 0.349, 0.4825], ["Ta", 0.367, 0.6836, 0.7287], ["O", 0.1051, 0.164, 0.2678], ["O", 0.5193, 0.1062, 0.5196], ["O", 0.3356, 0.4822, 0.8962], ["O", 0.5512, 0.6298, 0.3858], ["O", 0.8245, 0.5397, 0.5501], ["O", 0.7106, 0.608, 0.6358], ["O", 0.1388, 0.1904, 0.5905], ["Al", 0.5536, 0.3012, 0.4271], ["O", 0.9055, 0.1036, 0.651], ["Al", 0.3627, 0.5015, 0.5524], ["Al", 0.1695, 0.1006, 0.7333], ["O", 0.493, 0.9223, 0.5762], ["O", 0.7404, 0.0652, 0.5596], ["O", 0.0037, 0.471, 0.7197], ["O", 0.6385, 0.8195, 0.4822], ["O", 0.409, 0.9294, 0.7434], ["O", 0.0829, 0.7891, 0.7035], ["O", 0.9245, 0.9749, 0.571], ["Al", 0.2457, 0.1528, 0.6192], ["O", 0.4855, 0.5592, 0.812], ["Ta", 0.274, 0.0824, 0.3924], ["O", 0.6767, 0.8582, 0.6245], ["O", 0.0623, 0.4827, 0.4172], ["O", 0.5246, 0.4377, 0.7247], ["Ta", 0.6099, 0.6068, 0.7641], ["Al", 0.2674, 0.6261, 0.609], ["Al", 0.6954, 0.1573, 0.4111], ["O", 0.7736, 0.7228, 0.5413], ["O", 0.3994, 0.7305, 0.6514], ["O", 0.6578, 0.0676, 0.3519], ["O", 0.8691, 0.8668, 0.6822], ["Al", 0.6628, 0.7635, 0.3511], ["O", 0.6993, 0.0627, 0.4612], ["O", 0.7263, 0.6372, 0.4538], ["Al", 0.717, 0.751, 0.6566], ["O", 0.3797, 0.231, 0.4282], ["O", 0.3691, 0.6328, 0.3261], ["O", 0.8706, 0.9504, 0.2843], ["O", 0.2202, 0.4563, 0.6016], ["O", 0.1368, 0.2906, 0.6867], ["Ta", 0.0221, 0.6064, 0.4148], ["O", 0.764, 0.012, 0.7444], ["Ta", 0.9965, 0.4048, 0.789], ["Al", 0.0713, 0.6353, 0.6834], ["O", 0.1329, 0.1215, 0.4903], ["O", 0.0616, 0.5355, 0.8359], ["Ta", 0.4904, 0.0421, 0.3374], ["O", 0.7363, 0.5734, 0.7809], ["O", 0.904, 0.5436, 0.6572], ["O", 0.8766, 0.3391, 0.5106], ["O", 0.5283, 0.8119, 0.7425], ["O", 0.7619, 0.5215, 0.8797], ["O", 0.2366, 0.0933, 0.3249], ["O", 0.4912, 0.1553, 0.2892], ["O", 0.3357, 0.6438, 0.5471], ["O", 0.208, 0.8013, 0.8185], ["Al", 0.7833, 0.0931, 0.8023], ["O", 0.1401, 0.3907, 0.7804], ["O", 0.3578, 0.6524, 0.4317], ["Ta", 0.2168, 0.2912, 0.45], ["Ta", 0.2413, 0.8687, 0.7536], ["O", 0.2912, 0.3768, 0.5095], ["O", 0.3424, 0.5232, 0.7176], ["O", 0.4946, 0.6004, 0.509], ["Al", 0.8856, 0.3942, 0.6719], ["Al", 0.4546, 0.7626, 0.2892], ["Al", 0.5374, 0.88, 0.6324], ["Al", 0.8421, 0.6024, 0.6126], ["Ta", 0.4416, 0.7303, 0.4884], ["Al", 0.149, 0.8496, 0.4863], ["O", 0.2474, 0.8731, 0.536], ["O", 0.713, 0.7791, 0.79], ["Al", 0.8909, 0.0203, 0.7093], ["Al", 0.925, 0.8384, 0.5583], ["O", 0.946, 0.3388, 0.6236], ["O", 0.561, 0.1706, 0.4004], ["O", 0.8861, 0.5499, 0.4607], ["O", 0.9899, 0.7981, 0.5056], ["O", 0.5762, 0.3184, 0.8029], ["Al", 0.3833, 0.5701, 0.3811], ["Al", 0.6605, 0.573, 0.3923], ["O", 0.7136, 0.2413, 0.5988], ["Al", 0.9585, 0.3383, 0.4493], ["Al", 0.5971, 0.0147, 0.5195], ["O", 0.8076, 0.3816, 0.7937], ["O", 0.365, 0.2897, 0.6494], ["O", 0.2307, 0.013, 0.761], ["Al", 0.0327, 0.0088, 0.4398], ["O", 0.4023, 0.7113, 0.2273], ["O", 0.8349, 0.2901, 0.4089], ["Al", 0.2366, 0.3676, 0.7386], ["O", 0.1426, 0.6377, 0.6269], ["O", 0.621, 0.829, 0.301], ["Al", 0.0187, 0.8715, 0.669], ["Al", 0.9303, 0.7803, 0.345], ["O", 0.959, 0.7755, 0.6122], ["O", 0.5429, 0.7527, 0.8755], ["O", 0.9069, 0.2407, 0.8126], ["Al", 0.8435, 0.2411, 0.5669], ["O", 0.2969, 0.1029, 0.5678], ["Ta", 0.3863, 0.0171, 0.563], ["O", 0.2959, 0.2575, 0.7524], ["O", 0.7332, 0.9069, 0.3854], ["O", 0.9762, 0.6685, 0.3592], ["O", 0.6065, 0.4202, 0.3835], ["O", 0.1356, 0.1351, 0.3958], ["O", 0.762, 0.6942, 0.3472], ["H", 0.7553, 0.1798, 0.2652], ["H", 0.053, 0.1985, 0.2578], ["H", 0.4198, 0.1661, 0.2823], ["H", 0.3426, 0.6229, 0.2301], ["H", 0.7852, 0.6712, 0.8889], ["H", 0.7979, 0.4928, 0.9052], ["H", 0.3497, 0.4152, 0.8861], ["H", 0.3424, 0.7493, 0.9138]]}, "structure_after_r2scan": {"lattice_angstrom": [[12.271, 0.0, 0.0], [-6.135, 10.627, 0.0], [0.0, 0.0, 26.271]], "sites_fractional": [["Mo", 0.1614, 0.6786, 0.0762], ["Te", 0.8278, 0.3455, 0.0078], ["Te", 0.8279, 0.3454, 0.1442], ["Mo", 0.3283, 0.0142, 0.0751], ["Te", 0.9956, 0.6794, 0.0071], ["Te", 0.9955, 0.68, 0.1443], ["Mo", 0.1619, 0.1784, 0.0757], ["Te", 0.8308, 0.849, 0.0077], ["Te", 0.8286, 0.8455, 0.1442], ["Mo", 0.3284, 0.5121, 0.076], ["Te", 0.9942, 0.1793, 0.0077], ["Te", 0.9951, 0.1802, 0.1437], ["Mo", 0.4964, 0.845, 0.0763], ["Te", 0.1629, 0.5131, 0.0069], ["Te", 0.1621, 0.5126, 0.1445], ["Mo", 0.496, 0.3459, 0.0758], ["Te", 0.1613, 0.0129, 0.0065], ["Te", 0.1622, 0.0124, 0.1444], ["Mo", 0.6647, 0.679, 0.0747], ["Te", 0.329, 0.3459, 0.0074], ["Te", 0.3288, 0.3455, 0.1441], ["Mo", 0.8271, 0.0129, 0.0764], ["Te", 0.495, 0.6775, 0.0075], ["Te", 0.5001, 0.6777, 0.143], ["Mo", 0.6604, 0.1774, 0.0761], ["Te", 0.3288, 0.8449, 0.0083], ["Te", 0.3296, 0.8476, 0.1442], ["Mo", 0.8288, 0.513, 0.0758], ["Te", 0.4962, 0.1804, 0.007], ["Te", 0.4943, 0.1789, 0.1446], ["Mo", 0.9966, 0.8469, 0.0756], ["Te", 0.6621, 0.5118, 0.0072], ["Te", 0.6625, 0.5131, 0.144], ["Mo", 0.996, 0.3474, 0.0758], ["Te", 0.6614, 0.011, 0.0076], ["Te", 0.66, 0.0112, 0.1453], ["O", 0.4425, 0.0664, 0.6312], ["O", 0.78, 0.992, 0.8534], ["Ta", 0.0456, 0.0376, 0.3201], ["O", 0.911, 0.0059, 0.4733], ["O", 0.1686, 0.9642, 0.4409], ["O", 0.3023, 0.4131, 0.4008], ["Al", 0.8153, 0.0025, 0.6018], ["Ta", 0.5278, 0.4475, 0.6513], ["O", 0.969, 0.9054, 0.3864], ["O", 0.3182, 0.6882, 0.8898], ["Al", 0.7612, 0.9566, 0.448], ["Ta", 0.7244, 0.8214, 0.857], ["Al", 0.218, 0.6679, 0.8393], ["O", 0.5261, 0.1969, 0.7214], ["O", 0.6493, 0.0951, 0.7839], ["Ta", 0.0877, 0.2911, 0.6226], ["Al", 0.7927, 0.4137, 0.505], ["O", 0.4793, 0.8931, 0.4777], ["O", 0.1514, 0.7333, 0.4462], ["O", 0.0316, 0.8838, 0.2983], ["O", 0.82, 0.761, 0.8892], ["O", 0.5972, 0.6445, 0.6942], ["O", 0.7949, 0.1238, 0.2628], ["O", 0.6053, 0.351, 0.6357], ["Al", 0.4092, 0.6124, 0.8564], ["O", 0.7506, 0.2717, 0.7023], ["Ta", 0.6032, 0.1947, 0.6529], ["O", 0.0272, 0.0525, 0.7459], ["O", 0.2142, 0.6877, 0.7241], ["O", 0.9798, 0.2164, 0.5572], ["O", 0.1565, 0.0327, 0.6645], ["Al", 0.4623, 0.2801, 0.755], ["O", 0.9366, 0.1111, 0.3509], ["Al", 0.6593, 0.6905, 0.498], ["Al", 0.8484, 0.6485, 0.4969], ["Al", 0.6672, 0.2444, 0.7655], ["O", 0.3528, 0.983, 0.3791], ["O", 0.0681, 0.2815, 0.4586], ["O", 0.4706, 0.5139, 0.6016], ["O", 0.6023, 0.0129, 0.6711], ["O", 0.3341, 0.6527, 0.8019], ["Ta", 0.7861, 0.0164, 0.3166], ["O", 0.4504, 0.9054, 0.3019], ["Al", 0.7271, 0.4457, 0.8208], ["Al", 0.5982, 0.9698, 0.7363], ["Al", 0.0239, 0.1131, 0.5309], ["O", 0.6442, 0.3515, 0.4839], ["Ta", 0.3736, 0.686, 0.729], ["O", 0.0993, 0.1536, 0.2658], ["O", 0.5305, 0.1074, 0.5203], ["O", 0.3232, 0.4754, 0.8907], ["O", 0.5543, 0.6283, 0.3855], ["O", 0.833, 0.5413, 0.549], ["O", 0.719, 0.6056, 0.633], ["O", 0.1453, 0.1893, 0.5899], ["Al", 0.5586, 0.3027, 0.4283], ["O", 0.9115, 0.0984, 0.6515], ["Al", 0.3694, 0.5018, 0.5522], ["Al", 0.1786, 0.0971, 0.7317], ["O", 0.499, 0.9148, 0.5731], ["O", 0.7456, 0.0655, 0.5606], ["O", 0.0046, 0.4666, 0.7199], ["O", 0.6454, 0.8235, 0.4841], ["O", 0.412, 0.9042, 0.7418], ["O", 0.0867, 0.7854, 0.7027], ["O", 0.9301, 0.9743, 0.5704], ["Al", 0.2555, 0.1554, 0.6181], ["O", 0.4856, 0.5526, 0.8093], ["Ta", 0.2801, 0.0853, 0.3912], ["O", 0.6814, 0.8541, 0.6237], ["O", 0.0723, 0.4833, 0.4183], ["O", 0.5257, 0.4301, 0.7258], ["Ta", 0.6139, 0.6041, 0.7638], ["Al", 0.2711, 0.6232, 0.6092], ["Al", 0.7046, 0.1621, 0.412], ["O", 0.7803, 0.7233, 0.5405], ["O", 0.4031, 0.73, 0.6505], ["O", 0.666, 0.0695, 0.3545], ["O", 0.8728, 0.8602, 0.681], ["Al", 0.6636, 0.7617, 0.3494], ["O", 0.7102, 0.066, 0.4613], ["O", 0.7314, 0.6389, 0.4531], ["Al", 0.7211, 0.7454, 0.6547], ["O", 0.3849, 0.2341, 0.4282], ["O", 0.3736, 0.6391, 0.3288], ["O", 0.8689, 0.9418, 0.2867], ["O", 0.2253, 0.4543, 0.6025], ["O", 0.1432, 0.2868, 0.6872], ["Ta", 0.0243, 0.6016, 0.4131], ["O", 0.7721, 0.0077, 0.744], ["Ta", 0.0015, 0.4028, 0.7893], ["Al", 0.0736, 0.6296, 0.6831], ["O", 0.1391, 0.1201, 0.4908], ["O", 0.0693, 0.5342, 0.8356], ["Ta", 0.5, 0.0468, 0.3388], ["O", 0.7345, 0.5633, 0.7809], ["O", 0.9073, 0.539, 0.6568], ["O", 0.8834, 0.3397, 0.5115], ["O", 0.5424, 0.8032, 0.7391], ["O", 0.76, 0.5158, 0.88], ["O", 0.2362, 0.0915, 0.3249], ["O", 0.5038, 0.1665, 0.2942], ["O", 0.3382, 0.6412, 0.5475], ["O", 0.2083, 0.7975, 0.8167], ["Al", 0.7892, 0.088, 0.8025], ["O", 0.1454, 0.3907, 0.779], ["O", 0.3631, 0.6514, 0.4342], ["Ta", 0.2227, 0.2904, 0.4502], ["Ta", 0.2459, 0.861, 0.7519], ["O", 0.2971, 0.3759, 0.5099], ["O", 0.3454, 0.5242, 0.7164], ["O", 0.5015, 0.6034, 0.5097], ["Al", 0.8869, 0.3885, 0.672], ["Al", 0.453, 0.764, 0.2888], ["Al", 0.5418, 0.8764, 0.631], ["Al", 0.8512, 0.6016, 0.6113], ["Ta", 0.4475, 0.7339, 0.4899], ["Al", 0.1542, 0.8491, 0.4843], ["O", 0.2536, 0.8737, 0.5341], ["O", 0.7191, 0.7732, 0.79], ["Al", 0.8975, 0.0138, 0.709], ["Al", 0.9318, 0.8385, 0.5576], ["O", 0.953, 0.336, 0.6248], ["O", 0.5696, 0.1736, 0.4027], ["O", 0.8904, 0.5489, 0.4598], ["O", 0.9959, 0.7991, 0.5044], ["O", 0.5782, 0.3089, 0.8031], ["Al", 0.3873, 0.5715, 0.3823], ["Al", 0.6652, 0.5736, 0.3916], ["O", 0.7239, 0.2462, 0.6008], ["Al", 0.9669, 0.3402, 0.4503], ["Al", 0.6056, 0.0132, 0.5183], ["O", 0.81, 0.3755, 0.7943], ["O", 0.3723, 0.2912, 0.6492], ["O", 0.2474, 0.0125, 0.7563], ["Al", 0.0392, 0.0079, 0.4394], ["O", 0.3823, 0.7136, 0.2298], ["O", 0.8427, 0.2974, 0.4105], ["Al", 0.2441, 0.3675, 0.7386], ["O", 0.1451, 0.6343, 0.6261], ["O", 0.6206, 0.8295, 0.3007], ["Al", 0.0253, 0.8699, 0.6681], ["Al", 0.9329, 0.7778, 0.344], ["O", 0.9676, 0.7748, 0.611], ["O", 0.56, 0.738, 0.8755], ["O", 0.9128, 0.2366, 0.8107], ["Al", 0.8501, 0.2414, 0.5678], ["O", 0.3103, 0.1071, 0.5669], ["Ta", 0.394, 0.0161, 0.5615], ["O", 0.2996, 0.2537, 0.7526], ["O", 0.734, 0.9026, 0.3853], ["O", 0.9763, 0.6636, 0.3582], ["O", 0.613, 0.4209, 0.3845], ["O", 0.14, 0.1364, 0.3965], ["O", 0.7644, 0.6938, 0.3465], ["H", 0.7958, 0.202, 0.2584], ["H", 0.0498, 0.1779, 0.2451], ["H", 0.4465, 0.1632, 0.2683], ["H", 0.307, 0.6336, 0.2339], ["H", 0.8062, 0.6735, 0.8888], ["H", 0.7473, 0.4699, 0.911], ["H", 0.3408, 0.4092, 0.8834], ["H", 0.3103, 0.6956, 0.926]]}, "definitions": "The barrier for holes is the channel's valence edge less the insulator's, and that for electrons is the insulator's conduction edge less the channel's. By our own rule, the glass's valence edge passes over one filled level for every 20 anions, which in oxides usually puts it 0.2 to 0.7 eV under the highest, and with nitrogen can put it further. Its conduction edge passes over up to as many empty levels that are spread over fewer than ten atoms.", "run_times": ["r²SCAN and HSE06 on the channel in our DFT code, 2 runs (3 to 12 atoms): 17 to 235 s each on 16 vCPUs (AMD EPYC, Intel Xeon).", "melt, quench and vibrations of the glass with PET-MAD, 6 runs (112 atoms): 2,034 to 2,178 s each on 4 vCPUs (AMD EPYC).", "r²SCAN relaxation of the glass in our DFT code, 6 runs (112 atoms): 104 to 454 s each on 16 vCPUs (AMD EPYC, Intel Xeon).", "levels of the glass in our DFT code, once with HSE06 and twice with dielectric-dependent PBE0, 6 runs (112 atoms): 170 to 621 s each on 16 vCPUs (AMD EPYC, Intel Xeon).", "melt and quench of the film with PET-MAD, 16 runs (163 atoms): 2,739 to 3,248 s each on 4 vCPUs (AMD EPYC).", "relaxation of the sheet on the film with PET-MAD and D3, 16 runs (199 atoms): 315 to 907 s each on 4 vCPUs (AMD EPYC, Intel Xeon).", "r²SCAN+rVV10 relaxation of the stack in our DFT code, 16 runs (199 atoms): 102 to 354 s each on 16 vCPUs (AMD EPYC, Intel Xeon)."]}